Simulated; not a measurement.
{"formula": "LiSnBr3", "space_group": "Cmc2_1", "property": "effective masses", "method": {"name": "r²SCAN+rVV10 without spin–orbit coupling or phonons, as the bare bands' conductivity masses, averaged over each edge's carriers at 300 K", "program": "The DFT code and BoltzTraP2 26.3.1", "known_error": "In our tests against HSE06 with spin–orbit coupling, r²SCAN's mean masses were 8% off for the electrons of 12 semiconductors and 13% off for the holes of nine, which were mostly too light."}, "notes": ["The layers lie in the ac plane.", "A carrier's mass is the harmonic mean over directions.", "The distance to the next band is the least at one k-point, among the states within 0.1 eV of the edge.", "Spin–orbit coupling on its heavy atoms can change the masses markedly.", "Coordinates of k are in the reciprocal axes of the conventional cell.", "The remaining notes are on the crystal's structure and ground state.", "The gap of a halide in r²SCAN+rVV10 is typically 25 to 35% too narrow, by our tests.", "With spin–orbit coupling a gap in r²SCAN+rVV10 is usually too narrow, so it needn't be nearer the real one than the gap without."], "values": {"electron_mass_mₑ": 0.82, "electron_masses_by_direction_mₑ": {"along a": 0.32, "along b": 2.6, "along c": 7.2}, "electron_mass_within_layers_mₑ": 0.61, "electron_density_of_states_mass_mₑ": 2.4, "effective_density_of_conduction_states_at_300_K_per_cm3": 9e+19, "conduction_bottom_at": "near k = (0, 1, 0.08)", "distance_to_the_next_conduction_band_eV": 0.01, "hole_mass_mₑ": 2.6, "hole_masses_by_direction_mₑ": {"along a": 1.9, "along c": 3.2, "along b": 3.3}, "hole_mass_within_layers_mₑ": 2.4, "hole_density_of_states_mass_mₑ": 4.2, "effective_density_of_valence_states_at_300_K_per_cm3": 2.2e+20, "valence_top_at": "near k = (0.17, 0, 0)", "distance_to_the_next_valence_band_eV": 0.2}, "structure": {"cell": {"a": 4.303, "b": 21.934, "c": 6.622}, "sites": [["Li", "4a", 0, 0.0969, 0], ["Sn", "4a", 0, 0.3447, 0.0749], ["Br", "4a", 0, 0.0866, 0.3726], ["Br", "4a", 0, 0.2042, 0.8498], ["Br", "4a", 0, 0.4406, 0.3407]], "relaxed_in": "r²SCAN+rVV10", "starting_structure": "a calculated one from the Alexandria database"}, "ground_state": {"method": "r²SCAN+rVV10", "program": "dft", "energy_above_hull_meV_per_atom": 44, "magnetic_order": "none"}, "notes_on_the_results": {"notes": ["The remaining notes are on the crystal's structure and ground state.", "Another structure of this formula, one built by analogy in space group R3c, lies 18 meV per atom below the crystal."]}, "run_times": {"this_property": ["r²SCAN+rVV10 single point with band energies, 6 runs (10 atoms, 36 k-points): from 5 s (bands at 43 k-points) to 18 s (bands at 91 k-points) on 16 vCPUs, summing to 62 s.", "r²SCAN+rVV10 single point with band energies (10 atoms, 36 k-points, bands at 2 k-points): 12 s on 4 vCPUs (Intel Xeon).", "BoltzTraP2, band interpolation and Boltzmann transport (10 atoms, 4 bands, 552 irreducible k-points): 12 s on 4 vCPUs (Intel Xeon).", "Together these used 18 vCPU-minutes."]}}